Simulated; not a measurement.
{"formula": "ZnF2", "space_group": "P4_2/nmc", "property": "Bader charges", "method": {"name": "r²SCAN, with Bader's analysis of the density", "program": "our DFT code", "known_error": "In our tests on over 100 crystals, our DFT code's and VASP's mean charges of an element differed by 0.01 e in the median, and by about 0.3 e at most, in perchlorates, where our DFT code's match a calculation with all the electrons."}, "notes": ["A Bader charge is not an oxidation state: in a salt it's usually smaller, and in an alloy it also counts how the atoms share the space.", "Our own script averages the atoms' charges, and gives any maximum of the density on a bond between two like atoms of a non-metal or metalloid to those atoms.", "The remaining notes are on the crystal's structure and ground state.", "The gap of a halide in r²SCAN is typically 25 to 35% too narrow, by our tests."], "caution": "The crystal's structure or ground state is in some doubt; see the notes after the results.", "values": {"mean_charges_e": {"Zn": 1.53, "F": -0.76}, "mean_basin_volumes_Å3": {"Zn": 8.9, "F": 12.2}}, "structure": {"origin_choice": 2, "cell": {"a": 3.503, "c": 5.432}, "sites": [["Zn", "2a", 0.75, 0.25, 0.75], ["F", "4d", 0.25, 0.25, 0.0891]], "relaxed_in": "r²SCAN", "starting_structure": "a calculated one from the Open Quantum Materials Database"}, "ground_state": {"method": "r²SCAN", "program": "our DFT code", "energy_above_hull_meV_per_atom": 64, "magnetic_order": "none"}, "notes_on_the_results": {"notes": ["The remaining notes are on the crystal's structure and ground state.", "The crystal lies 64 meV per atom above another structure of this formula, a measured one (COD 2103615) in space group P4_2/mnm."]}, "run_times": {"this_property": ["Our DFT code, r²SCAN single point with Bader charges (6 atoms, 576 k-points): 12 s on 4 vCPUs (Intel Xeon)."]}}